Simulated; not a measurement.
{"formula": "YNiSb", "space_group": "F-43m", "property": "point defect", "of": {"defect": "N on Sb's site"}, "method": {"name": "HSE06 supercell at one k-point, with the atoms held where r²SCAN left them after a search in PBEsol, and corrected for its size", "program": "VASP 6.6.1, with our DFT code for the band gap and the permittivities, and pydefect 0.10.1 for the correction"}, "notes": ["An electron that might trap itself beside it wasn't sought. Only the nearest neighbours are listed, so longer bonds may be left out."], "caution": "The crystal's structure or ground state is in some doubt; see the notes after the results.", "values": {"host_band_gap_eV": 0.44, "stable_charges": [0], "transition_levels": []}, "structure": {"cell": {"a": 6.33}, "sites": [["Y", "4a", 0, 0, 0], ["Ni", "4c", 0.25, 0.25, 0.25], ["Sb", "4b", 0.5, 0.5, 0.5]], "relaxed_in": "r²SCAN", "starting_structure": "a measured one from the Crystallography Open Database"}, "ground_state": {"method": "r²SCAN", "program": "our DFT code", "energy_above_hull_meV_per_atom": 0, "magnetic_order": "none"}, "notes_on_the_results": {"notes": ["Charges from +2 to −2 were calculated, in a supercell of 48 atoms whose images lie 11.0 Å apart. There, at one mean-value k-point, away from Γ, VASP relaxed 17 defect structures with PBEsol, and then, with r²SCAN, the best at each charge that the defect held. A relaxation stops, often at its first step in the second functional, once it is predicted to gain under 4 meV more in the first or 8 meV in the second, and that gain is counted. One that runs out of steps may have up to 50 meV left. The size correction (after Kumagai and Oba) uses a static permittivity of 19.7.", "VASP then ran HSE06 on one of the defect's structures and on the perfect cell, with the atoms held. Those are the states that were stable in r²SCAN or might become so, and the hybrid hasn't tested any other charge. The valence-band top is the perfect cell's highest level, moved by r²SCAN's step from its k-point to the true top, and the gap of 0.4 eV is HSE06's by our DFT code. These values leave out spin–orbit coupling, which narrows the ground state's gap by 0.04 eV.", "The defect is neutral at every Fermi level, with no level found in the gap. No positive state was found to be stable in the gap. No negative state was found to be stable in the gap.", "Counting from the valence-band top, the study from r²SCAN's energies, in the same gap, has no level in the gap.", "At a charge of 0, it has 1 Ni at 2.13 Å and 3 Y at 2.33 Å, where Sb had 4 Ni at 2.74 Å and 6 Y at 3.17 Å (of which 3 Y are now 3.72 to 3.81 Å away and 3 Ni are now 3.48 to 3.57 Å away), and lies 1.0 Å off the site.", "The remaining notes are on the crystal's structure and ground state.", "Without spin–orbit coupling, a narrow gap in r²SCAN of a compound of Sb, Te, Hg or Tl can be too wide as well as too narrow."], "on_the_method": {"known_error": "This sort of defect wasn't checked systematically, but donors' levels deeper than 0.1 eV were 0.3 eV from measured ones on average, and anion vacancies' 0.5 eV."}}, "run_times": {"this_property": ["Our DFT code, r²SCAN single point (3 atoms, 5×5×5 k-mesh): 6 s on 4 vCPUs (AMD EPYC).", "Our DFT code, HSE06 single point with band energies (3 atoms, 6×6×6 k-mesh, bands at 1 k-point): 15 s on 16 vCPUs (AMD EPYC).", "Our DFT code, r²SCAN single point with band energies (3 atoms, 7×7×7 k-mesh, bands at 4 k-points): 5 s on 4 vCPUs (AMD EPYC).", "Our DFT code, r²SCAN DFPT Γ-point phonons, permittivity and Born charges with their ground state (3 atoms, 7×7×7 k-mesh, further k-points of its own for the field's response): 22 s on 4 vCPUs (AMD EPYC).", "pydefect, finite-size charge corrections, 15 runs: 2 to 3 s each on 4 vCPUs (AMD EPYC), summing to 33 s.", "Its runs, timed or not, include those on the perfect crystal, and the semilocal search for the defect's structures."]}}